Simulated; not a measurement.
{"title": "The resistivity that dilute O adds to Al3Lu", "method": "Plane-wave PAW DFT in our DFT code, at 570 eV with a Fermi–Dirac smearing of 0.1 eV. In a small cell of 64 sites, r²SCAN relaxed each defect from one or more shaken starts with no symmetry, and the lowest end was searched for lower electronic and magnetic states in each functional but LAK, which is run without spin, and only where r²SCAN finds no moment. A moment that gains under 0.01 eV is dropped. That form, and up to two within 0.2 eV of it, were then relaxed with their symmetry held in a large cell of 216 sites at the crystal's own lattice, which chose between them. The resistivity is that of a lone defect in the infinite metal, to all orders in the large cell's self-consistent potential (on 3×3×3 k-points), and is averaged over its equivalent sites and orientations. One at.% is one defect for each 100 of the crystal's atoms. At the Al site, a separate search in that small cell began with the guest in holes beside the empty site, or in the place of an unlike neighbour that had moved onto it. A few of its lowest new ends were further starts, and were ranked in the large cell too. One is taken if it's lower by about 0.02 eV or more. PBEsol, RPBE and LAK take the same structure, scaled to their own volume of the crystal. It's the cold, dilute limit, with no phonons, clusters or Kondo effect, and with no spin–orbit coupling unless that is named.", "our tests": "In our r²SCAN tests on about ten symmetric defects in six good metals, a denser mesh or a smearing of 0.04 eV changed the resistivity by at most 2%, and a cell of half the size by at most 4% (or 5% for one very weak scatterer). On 28 impurities' places, about twice as many fresh starts of the same kinds found nothing lower by more than about 0.01 eV, but other kinds of start often did. The functionals' spread is no bound on the error. Every guest between the sites also had a separate search, which began with it in a host atom's place. That found a lower form for about one in twelve, all in compounds, and their records give that form or tell of it. About half of all the guests between the sites also had a wider search in VASP, which led to a form lower than ours for about 4% of them, so some of the rest probably have one too. Where H, B, C, N, O, F, P, S, Cl or Ar stands for a host atom, it was also searched from farther off that site. That found a lower form or pair at about one site in five, as their records say. Other guests had that search only in a few roomy hosts. About 600 of the searched sites also had a wider search in VASP, which led to a still lower form or pair at about 4% of them, so some of the rest probably have one too.", "lab check": "This method passed its lab check on elemental metals. The main method differed from the measured residual resistivities of 67 solutes and vacancies, in 12 elemental metals, by 30% on average, where our limit for passing is 35%. The 6 vacancies were off by a factor of 1.6 on average (5 too high), and the 12 solutes in cobalt by a factor of 1.6 on average (11 too low). The worst was a magnetic solute, too low by a factor of 4.9 in r²SCAN, but within a quarter in three other functionals. The main method differed from 6 less certain values, among them Ru's only two, by a factor of 2.3 on average. We found no measurement for Rh, Ir or a compound.", "host": {"formula": "Al3Lu", "structure": "L12", "space group": "Pm-3m (221)", "a, b and c in r²SCAN, Å": [4.161, 4.161, 4.161]}, "defects": [{"defect": "O between the sites", "the added resistivity in the dilute limit, in µΩ·cm per at.%, as a mean over directions": {"r²SCAN": 14.2, "PBEsol": 14.0, "RPBE": 13.9, "LAK": 14.1}, "the methods' range, as % of their mean": 2, "that resistivity from the small cell, in r²SCAN": {"relaxed": 14.3}, "the relaxed defect, in r²SCAN": {"nearest atoms' distances from it, Å (and those of their sites in the perfect crystal)": ["3 Al at 1.84 (1.72)", "1 Lu at 2.21 (2.12)"], "largest move of a host atom, Å": 0.13, "swelling of the crystal at a fixed number of sites, Å³, from the stress": 12.3, "Bader charge, e": -1.86, "host atoms' median Bader charges, e": {"Lu": 1.15, "Al": -0.38}}, "search": {"starts": 7, "of which ended in this form": 5, "next lowest ends, in r²SCAN": [{"eV higher, in the small cell": 0.22, "nearest atoms": {"Al": 2}, "shortest distance, Å": 1.77}]}}, {"defect": "O bound to a vacancy on the Lu site", "the added resistivity in the dilute limit, in µΩ·cm per at.%, as a mean over directions": {"r²SCAN": 24.1, "PBEsol": 23.4, "RPBE": 22.6, "LAK": 23.7}, "the methods' range, as % of their mean": 6, "that resistivity from the small cell, in r²SCAN": {"relaxed": 24.1, "with the host's atoms left on their sites": 24.2}, "the relaxed defect, in r²SCAN": {"nearest atoms' distances from it, Å (and those of their sites in the perfect crystal)": ["3 Al at 1.79 (1.77)"], "largest move of a host atom, Å": 0.13, "distance from the site's middle, Å": 1.92, "swelling of the crystal at a fixed number of sites, Å³, from the stress": 0.9, "Bader charge, e": -1.85, "host atoms' median Bader charges, e": {"Lu": 1.15, "Al": -0.39}}, "search": {"starts": 6, "of which ended in this form": 2, "next lowest ends, in r²SCAN": [{"eV higher, in the small cell": 0.4, "nearest atoms": {"Al": 3}, "shortest distance, Å": 1.82}, {"eV higher, in the small cell": 1.41, "nearest atoms": {"Al": 4}, "shortest distance, Å": 1.9}]}}, {"defect": "O in a hole 2.3 Å from a vacancy on the Al site", "the added resistivity in the dilute limit, in µΩ·cm per at.%, as a mean over directions": {"r²SCAN": 18.6, "PBEsol": 18.3, "RPBE": 18.4, "LAK": 18.4}, "the methods' range, as % of their mean": 2, "that resistivity from the small cell, in r²SCAN": {"relaxed": 18.9, "with the host's atoms left on their sites": 21.6}, "the relaxed defect, in r²SCAN": {"nearest atoms' distances from it, Å (and those of their sites in the perfect crystal)": ["1 Al at 1.92 (1.88)", "2 Al at 2.04 (2.09)", "2 Lu at 2.22 (2.09)"], "largest move of a host atom, Å": 0.15, "distance from the site's middle, Å": 2.28, "swelling of the crystal at a fixed number of sites, Å³, from the stress": 6.1, "Bader charge, e": -1.83, "host atoms' median Bader charges, e": {"Lu": 1.15, "Al": -0.39}}, "search": {"starts": 7, "of which ended in this form": 1, "next lowest ends, in r²SCAN": [{"eV higher, in the large cell": 0.06, "nearest atoms": {"Al": 2, "Lu": 1}, "shortest distance, Å": 1.8}, {"eV higher, in the small cell": 0.31, "nearest atoms": {"Al": 1, "Lu": 2}, "shortest distance, Å": 1.76}, {"eV higher, in the small cell": 1.46, "nearest atoms": {"Al": 1, "Lu": 1}, "shortest distance, Å": 1.8}]}}], "where it sits": {"about": "Each place's energy over the lowest one's, in eV, with any host atom that it replaces returned to the crystal. Vibrations are left out, and this doesn't say how much dissolves. The energies depend on the host's chemical potentials, and are given at the two outer bounds, where one of its own point defects costs nothing. A compound that forms a second phase first can stop an eV or more short of either. A functional is left out if those defects lack it, or if in it they would form by themselves. A place that is lowest at both bounds is lowest at any composition, and otherwise these don't settle it.", "at the bound that is rich in Al": {"between the sites": {"r²SCAN": 0.29, "PBEsol": 0.1, "RPBE": 0.2}, "bound to a vacancy on the Lu site": {"r²SCAN": 0.0, "PBEsol": 0.0, "RPBE": 0.0}, "in a hole 2.3 Å from a vacancy on the Al site": {"r²SCAN": 1.81, "PBEsol": 1.56, "RPBE": 1.51}}, "at the bound that is rich in Lu": {"between the sites": {"r²SCAN": 0.0, "PBEsol": 0.0, "RPBE": 0.0}, "bound to a vacancy on the Lu site": {"r²SCAN": 2.73, "PBEsol": 2.68, "RPBE": 2.29}, "in a hole 2.3 Å from a vacancy on the Al site": {"r²SCAN": 0.52, "PBEsol": 0.53, "RPBE": 0.48}}, "halfway between those": {"between the sites": {"r²SCAN": 0.0, "PBEsol": 0.0, "RPBE": 0.0}, "bound to a vacancy on the Lu site": {"r²SCAN": 1.22, "PBEsol": 1.29, "RPBE": 1.05}, "in a hole 2.3 Å from a vacancy on the Al site": {"r²SCAN": 1.02, "PBEsol": 0.99, "RPBE": 0.9}}}, "series": ["The resistivity of O between the sites in conductors for wiring", "The resistivity of foreign atoms between the sites of Al3Lu", "The resistivity of O in place of an atom in conductors for wiring", "The resistivity of foreign atoms on the Lu site of Al3Lu", "The resistivity of foreign atoms on the Al site of Al3Lu"], "structures, in r²SCAN": {"crystal": {"primitive vectors, Å": [[4.1607, 0.0, 0.0], [0.0, 4.1607, 0.0], [0.0, 0.0, 4.1607]], "atoms, Å": ["Lu 0 0 0", "Al 0 2.0803 2.0803", "Al 2.0803 2.0803 0", "Al 2.0803 0 2.0803"], "supercell, in primitive vectors": [[3, 0, 3], [0, 3, 3], [-3, -3, 0]]}, "O between the sites": {"place in the crystal, Å": [1.224, 2.936, 2.936], "nearest atoms, from there": ["O 0 0 0", "Al 0.89 1.342 -0.89", "Al -1.342 -0.89 -0.89", "Al 0.89 -0.89 1.342", "Lu -1.277 1.277 1.277", "Al 2.974 -0.846 -0.846", "Al 0.846 -0.846 -2.974", "Al 0.846 -2.974 -0.846", "Lu 3.012 1.249 1.249", "Lu -1.249 1.249 -3.012", "Lu -1.249 -3.012 1.249", "Al -3.294 -0.873 1.216", "Al -1.216 3.294 -0.873", "Al -1.216 -0.873 3.294", "Al 0.873 3.294 1.216", "Al 0.873 1.216 3.294", "Al -3.294 1.216 -0.873", "Lu 2.934 1.225 -2.934", "Lu -1.225 -2.934 -2.934", "Lu 2.934 -2.934 1.225", "Al 2.965 3.317 -0.855", "Al 0.855 3.317 -2.965", "Al 0.855 -2.965 3.317", "Al 2.965 -0.855 3.317", "Al -3.317 -0.855 -2.965", "Al -3.317 -2.965 -0.855"]}, "O bound to a vacancy on the Lu site": {"place in the crystal, Å": [0.0, 0.0, 0.0], "nearest atoms, from there": ["O 1.107 1.107 1.107", "Al -2.005 -2.005 0.008", "Al 0.008 -2.005 -2.005", "Al -2.005 0.008 -2.005", "Al -0.007 2.047 -2.021", "Al 2.047 -0.007 -2.021", "Al -0.007 -2.021 2.047", "Al 2.047 -2.021 -0.007", "Al -2.021 2.047 -0.007", "Al -2.021 -0.007 2.047", "Al -0.112 2.037 2.037", "Al 2.037 2.037 -0.112", "Al 2.037 -0.112 2.037", "Lu 0.004 0.004 -4.164", "Lu 0.004 -4.164 0.004", "Lu -4.164 0.004 0.004", "Lu 4.242 -0.024 -0.024", "Lu -0.024 4.242 -0.024", "Lu -0.024 -0.024 4.242", "Al -4.144 -2.067 -2.067", "Al -2.067 -2.067 -4.144", "Al -2.067 -4.144 -2.067"]}, "O in a hole 2.3 Å from a vacancy on the Al site": {"place of the site that lost its atom, Å": [0.0, 2.08, 2.08], "nearest atoms, from there": ["O 0 -2.281 0", "Al 2.009 -1.954 0", "Al -2.009 -1.954 0", "Al 2.089 2.035 0", "Al -2.089 2.035 0", "Lu 0 2.06 -2.075", "Lu 0 2.06 2.075", "Al -2.077 0.013 2.102", "Al 2.077 0.013 -2.102", "Al 2.077 0.013 2.102", "Al -2.077 0.013 -2.102", "Lu 0 -2.086 -2.215", "Lu 0 -2.086 2.215", "Al 0 4.117 0", "Al 0 0.02 4.184", "Al 0 0.02 -4.184", "Al 4.202 0.024 0", "Al -4.202 0.024 0", "Al 0 -4.203 0", "Lu 4.128 -2.076 -2.067", "Lu -4.128 -2.076 2.067", "Lu 4.128 -2.076 2.067", "Lu -4.128 -2.076 -2.067", "Al 2.081 4.15 -2.076", "Al 2.081 4.15 2.076", "Al -2.081 4.15 -2.076", "Al -2.081 4.15 2.076"]}}, "run_times": ["r²SCAN relaxation of the perfect crystal in our DFT code (4 atoms): 10 s on 8 vCPUs (AMD EPYC).", "r²SCAN relaxations from several starts, without symmetry, in our DFT code, 4 runs (64 to 65 atoms): 236 to 2,349 s each on 16 vCPUs (AMD EPYC, AMD EPYC 9755).", "r²SCAN search for lower electronic states in our DFT code, 3 runs (64 to 65 atoms): 111 to 291 s each on 16 vCPUs (AMD EPYC, AMD EPYC 9755, Intel Xeon).", "PBEsol stresses of the perfect crystal, for its volume, in our DFT code (4 atoms): 12 s on 8 vCPUs (AMD EPYC).", "PBEsol search for lower electronic states in our DFT code, 3 runs (64 to 65 atoms): 119 to 236 s each on 16 vCPUs (Intel Xeon, Intel Xeon 6975P-C).", "RPBE stresses of the perfect crystal, for its volume, in our DFT code (4 atoms): 13 s on 8 vCPUs (AMD EPYC).", "RPBE search for lower electronic states in our DFT code, 3 runs (64 to 65 atoms): 88 to 268 s each on 16 vCPUs (Intel Xeon, Intel Xeon 6975P-C).", "r²SCAN relaxation in our DFT code, 2 runs (216 to 217 atoms): 264 to 427 s each on 16 vCPUs (AMD EPYC).", "r²SCAN residual resistivity in our DFT code, 7 runs (64 to 217 atoms): 50 to 1,038 s each on 16 vCPUs (AMD EPYC, AMD EPYC 9755, Intel Xeon, Intel Xeon 6975P-C).", "PBEsol residual resistivity in our DFT code, 2 runs (216 to 217 atoms): 272 to 763 s each on 16 vCPUs (AMD EPYC, Intel Xeon).", "RPBE residual resistivity in our DFT code, in which at least one calculation stopped for want of memory, 2 runs: 269 to 639 s each on 16 vCPUs (AMD EPYC, Intel Xeon).", "RPBE residual resistivity in our DFT code, 2 runs (216 to 217 atoms): 22 to 26 s each on one H100.", "LAK stresses of the perfect crystal, for its volume, in our DFT code (4 atoms): 23 s on 8 vCPUs (Intel Xeon).", "LAK residual resistivity in our DFT code, in which at least one calculation stopped for want of memory, 3 runs: 327 to 395 s each on 16 vCPUs (AMD EPYC, Intel Xeon).", "LAK residual resistivity in our DFT code, 3 runs (216 to 217 atoms): 33 to 36 s each on one H100.", "r²SCAN single point on the perfect supercell in our DFT code, 2 runs (64 to 216 atoms): 11 to 48 s each on 16 vCPUs (AMD EPYC).", "PBEsol single point on the perfect supercell in our DFT code (216 atoms): 58 s on 16 vCPUs (AMD EPYC 9755).", "RPBE single point on the perfect supercell in our DFT code (216 atoms): 44 s on 16 vCPUs (Intel Xeon).", "r²SCAN stresses of the perfect crystal, for its volume, in our DFT code (4 atoms): 24 s on 8 vCPUs (Intel Xeon).", "RPBE residual resistivity in our DFT code (216 atoms): 354 s on 16 vCPUs (AMD EPYC).", "r²SCAN relaxation in our DFT code, in which at least one calculation stopped for want of memory, 2 runs: 233 to 1,198 s each on 16 vCPUs (AMD EPYC, Intel Xeon 6975P-C).", "r²SCAN relaxation in our DFT code, 2 runs (216 atoms): 28 to 34 s each on one H100.", "r²SCAN residual resistivity in our DFT code, in which at least one calculation stopped for want of memory: 368 s on 16 vCPUs (AMD EPYC).", "r²SCAN residual resistivity in our DFT code (216 atoms): 36 s on one H100.", "PBEsol residual resistivity in our DFT code, in which at least one calculation stopped for want of memory: 479 s on 16 vCPUs (Intel Xeon).", "PBEsol residual resistivity in our DFT code (216 atoms): 26 s on one H100."]}